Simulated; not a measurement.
{"formula": "Cs2IrI2Cl4", "space_group": "I4/mmm", "property": "Mössbauer parameters", "of": {"nucleus": "193Ir"}, "method": {"name": "r²SCAN+rVV10", "program": "dft", "known_error": "These runs use the DFT code's usual PAW data, as the ground state did."}, "notes": ["The hyperfine field rests on the calculated magnetic order, leaves out its orbital and dipolar parts, which can be as large, and isn't given as a value. It has hardly been tested at this nucleus, and may be several times off.", "Spin–orbit coupling is left out, which can move the gradients at and beside Ir and I. In our tests it moved some heavy elements' by next to nothing, and Bi's in Bi₂Se₃ by over half.", "The gradients are those of the magnetic state, whose order, uneven filling of the orbitals or slight distortion can give a site a gradient or an asymmetry that the structure's symmetry forbids.", "The gradient at Ir depends on how its open d shell is filled, which spin–orbit coupling, left out here, can change. In our tests on four salts of Fe with nearly degenerate d orbitals, the splittings were mostly 1.6 to 3 times too large.", "The remaining notes are on the crystal's structure and ground state.", "Without a U, r²SCAN+rVV10 can turn an insulating oxide or halide with moments into a metal.", "The magnetic orders were compared without spin–orbit coupling, which is strong on Ir, and can change which is lowest.", "r²SCAN+rVV10 can give a metal moments that are too large, or that the real one lacks, and can choose the wrong order."], "caution": "The crystal's structure or ground state is in some doubt; see the notes after the results.", "structure": {"cell": {"a": 7.862, "c": 9.224}, "sites": [["Cs", "4d", 0, 0.5, 0.25], ["Ir", "2a", 0, 0, 0], ["I", "4e", 0, 0, 0.2877], ["Cl", "8h", 0.2117, 0.2117, 0]], "relaxed_in": "r²SCAN+rVV10", "starting_structure": "a calculated one from the Alexandria database"}, "values": {"sites": {"Ir": {"isomer_shift_mm_per_s": -1.25, "quadrupole_splitting_mm_per_s": 2.78, "Vzz_1e21_V_per_m2": 18.0, "asymmetry": 0, "Vzz_axis": "along c", "contact_hyperfine_field_T": null}}}, "ground_state": {"method": "r²SCAN+rVV10", "program": "dft", "energy_above_hull_meV_per_atom": 21, "magnetic_order": "ferromagnetic"}, "notes_on_the_results": {"notes": ["The parameters are for atoms at rest. Velocities are for the γ ray of 73 keV. The splitting has the sign of eQVzz, for the ground level's tabulated quadrupole moment Q of +751 mb (Stone, IAEA, INDC(NDS)-0833, 2021).", "At Ir the calculation gives a contact hyperfine field of −10.7 T, counted as positive along the crystal's net spin moment.", "By Löwdin's projections in the DFT code, Ir's d orbitals hold 7.58 electrons, and dxy + dx²−y² − (dxz + dyz)/2 − dz² is +0.06, with z along the axis of Vzz. These counts move charge from anions to cations, so they compare only between sites with like neighbours, and to about 0.03 electron. A positive imbalance makes Vzz more positive, but uneven p orbitals, which aren't counted, often outweigh it.", "The isomer shift is against Ir metal, from the density at the nucleus by a straight line that is fitted to the measured shifts of 7 sites. So few sites make the known error itself unsure, and five of them are complex ions, which we calculated in salts of our own choice.", "The remaining notes are on the crystal's structure and ground state.", "The Ir ions lie on a symmetry axis and, by a rough count from the net moment, may have their d level partly filled. Uniform strains that split it led to no clearly lower state, but no run started from a Jahn–Teller distortion that alternates from ion to ion. So r²SCAN+rVV10 could have missed a gap that needs such a distortion, or an order of the orbitals or charges."]}, "run_times": {"this_property": ["r²SCAN+rVV10 single point with electric field gradients (9 atoms, 1,536 k-points, spin-polarised): 33 s on 16 vCPUs (Intel Xeon).", "r²SCAN+rVV10 single point with electric field gradients on a coarser k-mesh as a check (9 atoms, 9×9×9 k-mesh, spin-polarised): 75 s on 4 vCPUs (Intel Xeon).", "r²SCAN+rVV10 single point (9 atoms, 8×8×8 k-mesh, spin-polarised): 38 s on 16 vCPUs (Intel Xeon).", "Together these used 24 vCPU-minutes."]}}